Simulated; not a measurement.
{"formula": "ScGa7N8", "space_group": "Cm", "property": "point defect", "of": {"defect": "Mg on Sc's site"}, "method": {"name": "HSE06 supercell at one k-point, with the atoms relaxed from where r²SCAN left them after a search in PBEsol, and corrected for its size, with r²SCAN's changes of energy in a larger supercell of 128 atoms", "program": "VASP 6.6.1, with our DFT code for the band gap and the permittivities, and pydefect 0.10.1 for the correction", "known_error": "Only two deep acceptors' levels were checked, which were 0.06 and 0.13 eV deeper than measured; it binds localised holes less deeply than our study in r²SCAN, by up to 2 eV in the widest gaps; those tests had no larger supercell and no relaxation in the hybrid."}, "notes": ["Charges from +1 to −1 were calculated, in a supercell of 64 atoms whose images lie 10.0 Å apart. There, at one mean-value k-point, away from Γ, VASP relaxed eleven defect structures with PBEsol, and then, with r²SCAN, the best at each charge that the defect held. A relaxation stops, often at its first step in the second functional, once it is predicted to gain under 4 meV more in the first or 8 meV in the second, and that gain is counted. One that runs out of steps may have up to 50 meV left. The size correction (after Kumagai and Oba) uses a static permittivity of 10.1 to 11.2 by axis.", "Only the nearest neighbours are listed, so longer bonds may be left out.", "The remaining notes are on the crystal's structure and ground state.", "The gap in r²SCAN is typically 20 to 30% too narrow, by our tests."], "caution": "Some of these results are doubtful; see the notes after them.", "values": {"host_band_gap_eV": 3.38, "stable_charges": [0, -1], "further_charges_may_be_stable": true, "transition_levels": [{"charges": "0/-1", "above_valence_band_eV": 0.5, "below_conduction_band_eV": 2.89}], "capture_of_a_carrier": {"charge_before": 0, "captures": "electron", "zero_phonon_line_eV": 2.89, "relaxation_energy_eV": 0.52, "mean_phonon_energy_meV": 61, "huang_rhys_factor": 8.5, "classical_barrier_to_nonradiative_capture_eV": 2.72, "emission_peak_if_radiative_eV": 2.37, "emission_width_at_300_K_eV": 0.46}}, "structure": {"cell": {"a": 10.434, "b": 6.445, "c": 7.64, "beta": 133}, "sites": [["Sc", "2a", 0, 0, 0], ["Ga", "2a", 0.0884, 0, 0.6671], ["Ga", "2a", 0.504, 0, 0.0043], ["Ga", "2a", 0.5812, 0, 0.6645], ["Ga", "4b", 0.2518, 0.2526, 0.5012], ["Ga", "4b", 0.338, 0.248, 0.1709], ["N", "2a", 0.1984, 0, 0.9997], ["N", "2a", 0.2771, 0, 0.6679], ["N", "2a", 0.6937, 0, 0.0023], ["N", "2a", 0.7623, 0, 0.6538], ["N", "4b", 0.027, 0.2599, 0.1763], ["N", "4b", 0.4406, 0.2518, 0.5021]], "relaxed_in": "r²SCAN", "starting_structure": "an ordered model of a disordered alloy, made by putting other elements into a structure from the Materials Project or the Crystallography Open Database and relaxing it with the learned potential PET-OMat"}, "ground_state": {"method": "r²SCAN", "program": "our DFT code", "energy_above_hull_meV_per_atom": 71, "magnetic_order": "none"}, "notes_on_the_results": {"notes": ["VASP then relaxed the perfect cell and four of the defect's structures in HSE06, on the same lattice. The perfect cell's atoms moved by up to 0.01 Å, which gained 0.00 eV, and the defect's structures were given the same moves beforehand. The valence-band top is the perfect cell's highest level, moved by r²SCAN's step from its k-point to the true top, and the gap of 3.4 eV is HSE06's by our DFT code.", "With r²SCAN, VASP also relaxed the states that are stable or nearly so in a larger supercell, of 128 atoms whose images lie 12.3 Å apart, and corrected them likewise. That changed their energies by −0.01 eV at 0 and −0.03 eV at −1. HSE06 wasn't run in that cell, and its energies at those charges are given the same changes.", "As the Fermi level rises through the gap, the defect's charge goes from 0 to −1. (0/−1) lies 0.50 eV above the valence-band top and 2.89 eV below the conduction-band bottom. No positive state was found to be stable in the gap (but no starting structure put a second hole into the first one's distortion).", "Counting from the valence-band top, the study from r²SCAN's energies, in the same gap, has (0/−1) at 0.68 eV. That study's energy at a charge of 0 isn't plain r²SCAN's, whose self-interaction tends to spread a carrier. The trapped hole's energy is taken from its orbital, as calculated in the same structure without that carrier.", "At a charge of −1, it has 4 N at 2.02 to 2.05 Å, where Sc had 4 N at 2.04 to 2.07 Å. At a charge of 0, with one unpaired electron and 54% of the atoms' spin on one N, it has 4 N at 2.00 to 2.15 Å, where Sc had 4 N at 2.04 to 2.07 Å.", "In HSE06 some of the charge is in a band at a charge of +1, so that state is left out.", "The defect's own relaxation in HSE06 gained 0.02 eV at 0 and 0.00 eV at −1. With self-interaction taken out, the study in r²SCAN traps a hole 0.68 eV from the valence-band top, at a charge of 0. Methods can differ by half an eV or more on such a carrier, even on one structure.", "At a charge of 0 the defect can capture an electron from the conduction-band bottom, which frees 2.89 eV. The atoms then move, by 1.3 amu^½ Å in mass-weighted distance, and give 0.52 eV to phonons, so the emission peaks at 2.37 eV. Of that relaxation, 0.16 eV is the correction for the cell's size, mostly for the ions' polarisation beyond it. The motion and its forces are only those within the cell. By the forces that set off that motion, the phonons' mean energy is 61 meV, and so the Huang–Rhys factor is 8.5. That makes the band 0.42 eV wide at half its height in the cold, and 0.46 eV at 300 K. The two states' parabolas cross 2.7 eV up, which is the classical barrier to capture without light. Any error in HSE06's gap passes into these energies. Stiff modes rule the phonons' mean energy, so the Huang–Rhys factor is a lower bound. In our one test, HSE06 put the emission of C in GaN 0.6 eV too low.", "HSE06 often makes so wide a gap too narrow, by a few tenths of an eV or, in the widest, by over 2 eV, so levels may lie further from one edge or both than is given, and one just inside the true gap may be missed."]}, "run_times": {"this_property": ["Our DFT code, r²SCAN single point (16 atoms, 45 k-points): 11 s on 4 vCPUs (Intel Xeon 6975P-C).", "Our DFT code, HSE06 single point with band energies (16 atoms, 45 k-points, bands at 5 k-points): 92 s on 16 vCPUs (AMD EPYC).", "Our DFT code, r²SCAN single point with band energies (16 atoms, 100 k-points, bands at 4 k-points): 21 s on 4 vCPUs (AMD EPYC).", "Our DFT code, r²SCAN DFPT Γ-point phonons, permittivity and Born charges with their ground state (16 atoms, 96 k-points, further k-points of its own for the field's response): 2.6 min on 4 vCPUs (AMD EPYC 9R45).", "pydefect, finite-size charge corrections, 23 runs: 2 to 4 s each on 4 vCPUs, summing to 55 s.", "Its runs, timed or not, include those on the perfect crystal, and the semilocal search for the defect's structures."]}}